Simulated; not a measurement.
{"formula": "KNa2CrH6", "space_group": "P2_1/c", "property": "magnetic ground state among collinear orders", "method": {"name": "r²SCAN", "program": "dft", "known_error": "On insulators without a U in our tests, it told rightly whether a magnet has a net moment or is an antiferromagnet in 124 of 135, missed measured ordered moments by 0.4 μB on average, and gave an order to 9 of 22 that really have none. Its competing phases and elements may have used any of our builds. Put on one zero, their energies agreed within 0.13 meV per atom in nine of ten, but about one magnetic run in fifty ended in another state."}, "notes": ["The moments are spins alone, and a site's is that within a sphere whose radius is about 0.4 of its atom's shortest bond."], "caution": "Some of these results are doubtful; see the notes after them.", "structure": {"cell": {"a": 5.475, "b": 5.891, "c": 9.642, "beta": 124.41}, "sites": [["K", "2a", 0, 0, 0], ["Na", "4e", 0.2192, 0.0089, 0.7206], ["Cr", "2d", 0.5, 0, 0.5], ["H", "4e", 0.2219, 0.1428, 0.4933], ["H", "4e", 0.232, 0.6929, 0.8585], ["H", "4e", 0.4561, 0.1589, 0.335]], "relaxed_in": "r²SCAN", "starting_structure": "a calculated one from the Alexandria database"}, "values": {"magnetic_order": "ferromagnetic", "kind_of_order_is_decided_in_this_method": true, "net_moment_μB_per_formula_unit": 3.0, "magnetisation_T": 0.27, "site_moments_μB": {"Cr": 2.1}, "list_of_orders": [{"order": "parallel spins", "energy_meV_per_magnetic_atom": 0}, {"order": "spins opposed in none of the Cr–Cr pairs at 5.47 Å, 1/4 at 5.66 Å and half at 5.89 Å", "energy_meV_per_magnetic_atom": 1.4}, {"order": "spins opposed in none of the Cr–Cr pairs at 5.47 Å, half at 5.66 Å and all at 5.89 Å", "energy_meV_per_magnetic_atom": 2.9}, {"order": "spins opposed in none of the Cr–Cr pairs at 5.47 Å, half at 5.66 Å and none at 5.89 Å", "energy_meV_per_magnetic_atom": 3.5}, {"order": "spins opposed in all of the Cr–Cr pairs at 5.47 Å, half at 5.66 Å and all at 5.89 Å", "energy_meV_per_magnetic_atom": 4.4}]}, "ground_state": {"method": "r²SCAN", "program": "dft", "energy_above_hull_meV_per_atom": 36}, "notes_on_the_results": {"notes": ["By their coarse meshes of k-points, the list's energies can be several meV off.", "This is the lowest state found from ten collinear starts. The list's distances and energies, per Cr, are from rougher runs with fewer k-points, on the structure relaxed from parallel spins. With the two compared states relaxed and with the full k-points, the best other state lies 1.4 meV per Cr higher. The best other state turns over less often than the simplest orders do, as with two layers up and two down, or unevenly, as with one spin in four. Against parallel spins, the lowest of the simplest lies at +4.3 meV per Cr with the full k-points. The list leaves out further states, from +4.4 up.", "Without a U, the gap in r²SCAN of a compound with moments on an open d shell can be several times too narrow."]}}